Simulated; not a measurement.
{"formula": "ZnIrNbO6", "space_group": "P4_2nm", "property": "Bader charges", "method": {"name": "r²SCAN, with Bader's analysis of the density", "program": "our DFT code", "known_error": "In our tests on over 100 crystals, our DFT code's and VASP's mean charges of an element differed by 0.01 e in the median, and by about 0.3 e at most, in perchlorates, where our DFT code's match a calculation with all the electrons."}, "notes": ["A Bader charge is not an oxidation state: in a salt it's usually smaller, and in an alloy it also counts how the atoms share the space.", "Our own script averages the atoms' charges, and gives any maximum of the density on a bond between two like atoms of a non-metal or metalloid to those atoms.", "The values leave out spin–orbit coupling.", "The remaining notes are on the crystal's structure and ground state.", "The magnetic orders were compared without spin–orbit coupling, which is strong on Ir, and can change which is lowest.", "r²SCAN can choose the wrong magnetic order, or give one to a crystal that really has none."], "caution": "The crystal's structure or ground state is in some doubt; see the notes after the results.", "values": {"mean_charges_e": {"Zn": 1.43, "Ir": 2.13, "Nb": 2.88, "O": -1.07}, "mean_basin_volumes_Å3": {"Zn": 8.7, "Ir": 11.2, "Nb": 9.1, "O": 11.9}}, "structure": {"cell": {"a": 4.645, "c": 9.29}, "sites": [["Zn", "2a", 0, 0, 0], ["Ir", "2a", 0, 0, 0.3327], ["Nb", "2a", 0, 0, 0.6648], ["O", "4c", 0.1903, 0.1903, 0.4998], ["O", "4c", 0.1995, 0.1995, 0.1752], ["O", "4c", 0.2097, 0.2097, 0.8238]], "relaxed_in": "r²SCAN", "starting_structure": "a calculated one from the Alexandria database"}, "ground_state": {"method": "r²SCAN", "program": "our DFT code", "energy_above_hull_meV_per_atom": 80, "magnetic_order": "antiferromagnetic"}, "notes_on_the_results": {"notes": ["The remaining notes are on the crystal's structure and ground state.", "The ground state's band edges weren't searched for again with spin–orbit coupling, so its gap with that may be too wide.", "Without a U, the gap in r²SCAN of a compound with moments on an open d shell can be several times too narrow.", "By the formula's charges, its Ir has four 5d electrons, and in an octahedron spin–orbit coupling usually leaves such an ion with no moment (J = 0). So the real crystal may well have no moments on Ir, and no order of them. In our tests K₂OsBr₆ and Ba₂YIrO₆ kept their moments even with the coupling, though both are really non-magnetic (Warzanowski et al., doi:10.1103/PhysRevB.108.125120, 2023; and Hammerath et al., arXiv:1707.06027, 2017)."]}, "run_times": {"this_property": ["Our DFT code, r²SCAN single point with Bader charges (36 atoms, 243 k-points, spin-polarised): 53 s on 16 vCPUs (AMD EPYC)."]}}